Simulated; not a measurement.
{"formula": "Cs2LiVO4", "space_group": "Cmc2_1", "property": "Pockels effect", "method": {"name": "r²SCAN perturbation theory for χ⁽²⁾, the Raman tensors, the Born charges and the vibrations at Γ, in a clamped cell at 0 K and at low optical frequency", "program": "The DFT code, with our own scripts for combining those by Veithen, Gonze and Ghosez's formula", "known_error": "In our tests on ten bulk crystals with gaps over 1.5 eV in r²SCAN, a main entry was typically 16% from the measured one and 0.6 to 1.3 times it, but three or four times off against films of AlN and GaN, and other entries were rougher."}, "notes": ["r is in Voigt's notation, with x, y and z along a, b and c. Symmetry gives the entries that aren't listed, and all change sign in the inverted crystal.", "Each largest value is over all polarisations of the light and directions of the field. The field's sense, which isn't given, is the one that makes r positive, and its parts' signs follow that.", "A field E changes the refractive index n by −n³rE/2.", "The remaining notes are on the crystal's structure and ground state.", "In a chromate or an alkali metal's vanadate, the gap in r²SCAN can be too wide, as four were by 15 to 23% in our tests."], "values": {"largest_r_pm_per_V": 3.67, "largest_n3r_pm_per_V": 18.8, "largest_n3r_over_the_permittivity_along_the_field_pm_per_V": 2.49, "of_the_largest_r": {"light_polarised": "at θ = 61° from z and φ = 0° from x", "field": "at θ = 56° from z and φ = 0° from x", "electrons_part_pm_per_V": 1.39, "ions_part_pm_per_V": 2.28, "clamped_permittivity_along_the_field": 7.59, "vibrations_that_give_most": [{"frequency_cm-1": 96, "part_pm_per_V": 1.28, "kinetic_energy": "45% on O, 28% on Cs and 22% on V"}, {"frequency_cm-1": 97, "part_pm_per_V": 0.69, "kinetic_energy": "37% on O, 33% on Cs and 27% on V"}]}, "of_the_largest_n3r_over_the_permittivity": {"light_polarised": "at θ = 54° from z and φ = 0° from x", "field": "at θ = 72° from z and φ = 0° from x", "refractive_index": 1.722, "r_pm_per_V": 3.66, "electrons_part_pm_per_V": 1.38, "ions_part_pm_per_V": 2.28, "clamped_permittivity_along_the_field": 7.51, "vibrations_that_give_most": [{"frequency_cm-1": 96, "part_pm_per_V": 1.66, "kinetic_energy": "45% on O, 28% on Cs and 22% on V"}]}, "r_pm_per_V": {"r13": -3.63, "r51": -3.62, "r33": 3.22, "r23": 0.63, "r42": 0.54}, "electrons_parts_pm_per_V": {"r13": -1.33, "r51": -1.34, "r33": 0.94, "r23": 0.35, "r42": 0.35}, "ions_parts_pm_per_V": {"r13": -2.3, "r51": -2.27, "r33": 2.28, "r23": 0.27, "r42": 0.19}, "refractive_indices_for_light_polarised": {"along a": 1.724, "along b": 1.706, "along c": 1.72}}, "structure": {"cell": {"a": 6.029, "b": 12.244, "c": 8.2}, "sites": [["Cs", "4a", 0, 0.0704, 0], ["Cs", "4a", 0, 0.3935, 0.1363], ["Li", "4a", 0, 0.2044, 0.4144], ["V", "4a", 0, 0.2999, 0.6961], ["O", "4a", 0, 0.1629, 0.6508], ["O", "4a", 0, 0.3612, 0.5084], ["O", "8b", 0.2344, 0.3356, 0.8021]], "relaxed_in": "r²SCAN", "starting_structure": "a measured one from the Crystallography Open Database"}, "ground_state": {"method": "r²SCAN", "program": "dft", "energy_above_hull_meV_per_atom": 0, "magnetic_order": "none"}, "notes_on_the_results": {"notes": ["The electrons' response keeps r²SCAN's own gap, which is about 4.4 eV on its k-mesh, though a mesh can miss the band edges. The cell is clamped, as above its acoustic resonances, so the part that a piezoelectric strain adds is left out.", "The product n³r is largest for about the same light and field as r."]}, "run_times": {"this_property": ["r²SCAN DFPT Raman tensors and χ⁽²⁾ with their ground state (16 atoms, 18 k-points, 48-point k-mesh for the density and further k-points of its own for the field's response): 67 s on 16 vCPUs (Intel Xeon).", "r²SCAN DFPT Γ-point phonons, permittivity and Born charges with their ground state (16 atoms, 45 k-points, further k-points of its own for the field's response): 41 s on 16 vCPUs (AMD EPYC).", "Together these used 29 vCPU-minutes."]}}